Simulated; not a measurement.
{"formula": "Ta4Cr", "space_group": "I4/m", "property": "electric field gradients and quadrupole couplings", "method": {"name": "r²SCAN", "program": "dft", "known_error": "In our tests on 74 crystals, 83 quadrupole couplings of various elements lay typically 10% from the measured ones, and within 25% four times in five, though small ones can be far off."}, "notes": ["The gradients are for atoms at rest. Vzz is the tensor's principal value of largest size. A coupling is the size of eQVzz/h, for the isotope's tabulated quadrupole moment Q (Stone, IAEA, INDC(NDS)-0833, 2021).", "Spin–orbit coupling is left out, which can move the gradients at and beside Ta. In our tests it moved some heavy elements' by next to nothing, and Bi's in Bi₂Se₃ by over half.", "The remaining notes are on the crystal's structure and ground state.", "r²SCAN puts the magnetic metals Cr, Fe and Co too low in energy beside many of their compounds, so one that has been made can seem unstable, most of all where that element is among its competing phases."], "caution": "Some of these results are doubtful; see the notes after them.", "structure": {"cell": {"a": 7.273, "c": 3.175}, "sites": [["Ta", "8h", 0.2151, 0.4107, 0], ["Cr", "2a", 0, 0, 0]], "relaxed_in": "r²SCAN", "starting_structure": "a calculated one from the Alexandria database"}, "values": {"sites": {"Ta": {"Vzz_1e21_V_per_m2": -1.15, "asymmetry": 0.27, "isotope": "181Ta", "quadrupole_coupling_size_MHz": 88.1, "highest_NQR_line_MHz": 18.7}, "Cr": {"Vzz_1e21_V_per_m2": -1.02, "asymmetry": 0.0, "Vzz_axis": "along c", "isotope": "53Cr", "quadrupole_coupling_size_MHz": 3.69, "highest_NQR_line_MHz": 1.84}}}, "ground_state": {"method": "r²SCAN", "program": "dft", "energy_above_hull_meV_per_atom": 69, "magnetic_order": "none"}, "notes_on_the_results": {"notes": ["By Löwdin's projections, Cr's d orbitals hold 5.32 electrons, and dxy + dx²−y² − (dxz + dyz)/2 − dz² is +0.02, with z along the axis of Vzz. These counts move charge from anions to cations, so they compare only between sites with like neighbours, and to about 0.03 electron. A positive imbalance makes Vzz more positive, but uneven p orbitals, which aren't counted, often outweigh it.", "At Ta, a coarser mesh of k-points may change the gradient by up to a quarter, or by 0.04 × 10²¹ V/m² where it is small."]}, "run_times": {"this_property": ["r²SCAN single point with electric field gradients (5 atoms, 5,184 k-points): 13 s on 16 vCPUs (AMD EPYC).", "r²SCAN single point with electric field gradients (5 atoms, 2,187 k-points): 22 s on 4 vCPUs (AMD EPYC).", "r²SCAN single point (5 atoms, 1,029 k-points): 14 s on 4 vCPUs (AMD EPYC).", "Together these used 5.9 vCPU-minutes."]}}